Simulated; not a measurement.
{"subject": "A step of wet etching: the W–O bond of WO₂(OH)–OWO₂OH, attacked in water by H₃PO₄, with 2 further water molecules", "context": "The cluster is a free molecule that stands for one site of WO₃, as on the metal in an oxidising bath, with no lattice to hold it. A metal starts with at most four neighbours here, fewer than it has in many solids, and so may react far more easily than its film. Its levels include its uptake of water, which is taken to be fast, so they aren't like for like with a nonmetal's. It can take up only the case's own few waters, which it shares with any second metal, so it may still have too few. The etchant is met in hot phosphoric acid. Clusters and etchants are crossed systematically, so this needn't be a workable etch, and one step's rate isn't a film's etch rate.", "cluster_smiles": "[O]=[W](=[O])([OH])[O:2][W:1](=[O])(=[O])[OH]", "etchant_smiles": "[OH:3]P(O)(O)=O", "numbered_atoms": "1 is the centre, 2 leaves it, and 3 or an atom like it attacks. Protons on N, O, S and halogens are free to move, so the names are of the starting forms.", "total_charge": 0, "method": {"search": "A learned potential (OrbMol-v2), with a correction for the solvent that we fitted to DFT, searched at random for the complexes, intermediates and saddles, with protons passing directly or by way of the other molecules. It kept only paths on which the named etchant breaks the named bond, though a water may bind the centre too, and which leave the cluster's other bonds whole. So an attack by another of the molecules, on another bond or on a capping group may be faster. It also left out structures with a further bridge to a metal, which can be much lower. Most of that search ran on a quicker network that we taught to copy the potential, which then refined the lowest. A second search tried more of the waters on each metal, and other ways of sharing them and their protons, at the minima and saddles of the likelier paths, and a third did so again at those that then seemed to decide the barrier. DFT converged those that seemed clearly lower, and ωB97M-V chose among them. B3LYP-D4 binds each of a metal's ligands about 10 kJ/mol more weakly than ωB97M-V. That, and its liking for H₃O⁺, were then allowed for in choosing those forms, the paths and the side wells. All structures are closed shells, so no path by way of radicals, or of the solid's own electrons and holes, was searched.", "structures_and_vibrations": "B3LYP-D4 in PySCF, in a C-PCM continuum of water with SMD's radii (but at least 2 Å for metals), then converged the lowest candidates, followed each saddle downhill to both its ends by relaxations in short steps, and gave the vibrations, by differences of its forces. Its basis is def2-SVP on H to F, and def2-TZVP on heavier atoms without the main groups' f functions, with diffuse functions on N, chalcogens and halogens. Every structure, vibration and energy here is from DFT or beyond. ", "energies": "Final energies are single points by PySCF, in the def2-TZVPD basis with density fitting, in SMD's continuum of water at 25 °C, with SMD18's radii for Br and I and at least 2 Å for each metal. Elements past Kr have def2's scalar-relativistic core potentials, and there is no other relativity, no spin–orbit coupling and no counterpoise correction. The second continuum is C-PCM, with 1.2 times the van der Waals radii (1.32 Å for H, and at least 2.4 Å for metals) and no surface tensions. The values in a vacuum are on the same structures. There most ions with two or more negative charges don't bind their last electrons, which only the basis holds in. CCSD(T) is a composite estimate of its basis limit in a vacuum, with ωB97M-V's solvation energy added: Hartree–Fock in quadruple zeta, MP2's correlation extrapolated from triple and quadruple zeta (both by PySCF), and Psi4's DLPNO-CCSD(T) less its local MP2 in triple zeta, with its normal cut-offs, but for a tight one on pairs and looser ones on triples. The bases are jun-cc-pV(n+d)Z for H, B to F and Al to Cl, cc-pwCVnZ for the d block, and aug-cc-pwCVnZ less its highest diffuse shell for the heavier p block, with core potentials from Cu on. The d block's outer cores and the heavier p block's d shells are correlated, and other cores are frozen. On 14 small reactions of ours, the local approximation was 0.014 eV (0.6% of their mean size) from canonical CCSD(T) on average, and at most 0.04 eV (3%), and bound every complex a little too weakly.", "charges_and_bond_orders": "Charges, Wiberg's bond orders (both in intrinsic atomic orbitals) and frontier levels are ωB97M-V's in SMD. Atoms are numbered by their lines in that point's own structure, and angles are in degrees.", "free_energies": "A free energy adds to each method's energy the zero-point and thermal terms of a rigid rotor and harmonic oscillator, with Grimme's free-rotor entropy for soft modes, at 1 mol/L. Each state is the lowest arrangement that was found for it, with no symmetry number or entropy of conformers, so values are for one bond. Changes of conformer and of hydrogen bonds, the moves of protons away from an intermediate's centre or within the reactants' and products' complexes, and a metal's uptake of water are all taken to be fast.", "barriers_and_rates": "The barrier is the largest rise in free energy along the path, from the separate reactants, their complex, or any intermediate that is reached before that rise's top. B3LYP-D4, with estimated thermal terms, judges which minima off the path are so reached. But where such a minimum seemed deep enough to raise the barrier, and its way in lay within about 30 kJ/mol of that top, ωB97M-V at 25 °C settles it for all methods. Every method's barrier is along the path that is lowest by ωB97M-V, which needn't be its own lowest. Rates are Eyring's, with no tunnelling or recrossing. The continuum is that of pure water at 25 °C at every temperature, which is a rough stand-in for a hot or concentrated bath, and its own entropy is counted in the energy. Bringing molecules together costs a gas's entropy here, so a barrier from the separate reactants probably grows too fast with temperature, by roughly 15 kJ/mol in 100 K, and these rates give no reliable activation energy."}, "known_errors": "These calculations missed their check against measurements, in every method. On 31 measured rates of molecules in water, ωB97M-V's barriers are 13 kJ/mol (17%) off on average, which is over a hundredfold in rate. It orders 49 of 53 clearly different pairs of molecules' rates rightly, but its differences are about as far off as the measured ones are large. Against 19 etch rates of Si, Ge and their compounds, each taken as one site's barrier, it's 27 kJ/mol (30%) off, and orders only 16 of 21 clear pairs rightly, so it doesn't predict selectivities. Its 22 activation energies are 30 kJ/mol (51%) too low on average. No molecule tested an oxidation, fluoride's attack on Si, or any bond of Si or Ge but Si–O, and nothing tested HfO₂, ZrO₂, a low-k film or any III–V compound but AlN. For metals, ωB97M-V's barriers are 15 kJ/mol (29%) too low on average for eight exchanges on dissolved Al and Ga. Against nine etch rates of metals' oxides they are 44 (54%) too low, and order only 8 of 14 clear pairs rightly. In our own tests, three new searches in place of the one, with an earlier and less thorough way of following them up, moved 102 barriers by 4 kJ/mol (6%) on average, 13 of them by over 10, and by at most 26. Converging and vibrating the structures again in a triple-zeta basis on every atom moved 21 smaller cases' barriers by 1.2 kJ/mol (1.4%) on average, and by at most 4. The forces leave out the grid's response. Adding it, on a finer grid, moved 34 structures' free energies by 0.3 kJ/mol on average (0.4% of a typical barrier), and by at most 3.", "separate_reactants": {"about": "The zero of every level is the cluster alone at 1 mol/L, and the etchant together with its waters at 1 mol/L, each in the continuum. Its metal has taken up no more water there, so the other levels include any that it then binds. The etchant's waters are arranged as in a further search, for forms with fewer hydrogen bonds, whose softer vibrations lower the free energy. ", "cluster": {"centre": "W6", "centre's_charge": 2.16, "centre's_neighbours": [{"atoms": "W6–O5", "group": "O(W), which leaves", "length_ang": 1.892, "bond_order": 0.8, "charge": -0.81, "hydrogen_bonds_accepted": 0}, {"atoms": "W6–O7", "group": "OH", "length_ang": 1.877, "bond_order": 0.91, "charge": -0.78, "hydrogen_bonds_accepted": 0, "angle_from_the_leaving_atom": 113}, {"atoms": "W6–O8", "group": "O", "length_ang": 1.726, "bond_order": 1.68, "charge": -0.71, "hydrogen_bonds_accepted": 0, "angle_from_the_leaving_atom": 110}, {"atoms": "W6–O9", "group": "O", "length_ang": 1.725, "bond_order": 1.69, "charge": -0.71, "hydrogen_bonds_accepted": 0, "angle_from_the_leaving_atom": 109}], "highest_filled_eV": -11.31, "lowest_empty_eV": 0.129, "imaginary_modes_counted_as_real_per_cm": ["20i"]}, "etchant_with_its_waters": {"molecules": "H₃PO₄ + 2 H₂O", "highest_filled_eV": -11.094}}, "mechanism": "binding first: the metal takes a new group, beside its waters or in place of one, and the bond breaks afterwards", "lowest_path_found": [{"point": "the reactants' complex", "molecules": "W₂H₆O₉ + H₃PO₄", "free_energy_at_25_C_kJ_per_mol": {"ωB97M-V": -23.7, "PBE0-D3(BJ)": -22.8, "r²SCAN-D4": -31.9, "LC-ωPBE-D3(BJ)": -27.6, "ωB97M-V in C-PCM": -47.5}, "energy_without_thermal_terms_by_ωB97M-V_kJ_per_mol": -108.1, "centre": "W6", "centre's_charge": 2.15, "centre's_neighbours": [{"atoms": "W6–O5", "group": "O(W), which leaves", "length_ang": 1.843, "bond_order": 0.96, "charge": -0.81, "hydrogen_bonds_accepted": 0}, {"atoms": "W6–O7", "group": "O", "length_ang": 1.732, "bond_order": 1.66, "charge": -0.72, "hydrogen_bonds_accepted": 0, "angle_from_the_leaving_atom": 110}, {"atoms": "W6–O8", "group": "O", "length_ang": 1.753, "bond_order": 1.5, "charge": -0.76, "hydrogen_bonds_accepted": 1, "angle_from_the_leaving_atom": 109}, {"atoms": "W6–O9", "group": "OH", "length_ang": 1.868, "bond_order": 0.94, "charge": -0.78, "hydrogen_bonds_accepted": 0, "angle_from_the_leaving_atom": 111}]}, {"point": "saddle 1", "what": "Between the two ends of its descents, W6–O14 forms.", "unstable_mode_per_cm": "60i", "that_mode_mostly_changes": ["W6–O14"], "free_energy_at_25_C_kJ_per_mol": {"ωB97M-V": -22.6, "PBE0-D3(BJ)": -18.8, "r²SCAN-D4": -29.8, "LC-ωPBE-D3(BJ)": -26.1, "ωB97M-V in C-PCM": -58.8}, "energy_without_thermal_terms_by_ωB97M-V_kJ_per_mol": -107.7, "centre": "W6", "centre's_charge": 2.14, "centre's_neighbours": [{"atoms": "W6–O5", "group": "O(W), which leaves", "length_ang": 1.839, "bond_order": 0.96, "charge": -0.81, "hydrogen_bonds_accepted": 0}, {"atoms": "W6–O7", "group": "O", "length_ang": 1.727, "bond_order": 1.69, "charge": -0.7, "hydrogen_bonds_accepted": 0, "angle_from_the_leaving_atom": 108}, {"atoms": "W6–O8", "group": "O", "length_ang": 1.753, "bond_order": 1.5, "charge": -0.75, "hydrogen_bonds_accepted": 1, "angle_from_the_leaving_atom": 110}, {"atoms": "W6–O9", "group": "OH", "length_ang": 1.885, "bond_order": 0.89, "charge": -0.79, "hydrogen_bonds_accepted": 0, "angle_from_the_leaving_atom": 115}, {"atoms": "W6–O14", "group": "O(P)", "length_ang": 2.996, "bond_order": 0.04, "charge": -1.02, "hydrogen_bonds_accepted": 1, "angle_from_the_leaving_atom": 79}]}, {"point": "intermediate 1", "what": "an intermediate with the bond whole, and a new group other than water on the metal", "molecules": "W₂H₉PO₁₃", "free_energy_at_25_C_kJ_per_mol": {"ωB97M-V": -33.9, "PBE0-D3(BJ)": -24.0, "r²SCAN-D4": -38.3, "LC-ωPBE-D3(BJ)": -36.9, "ωB97M-V in C-PCM": -55.2}, "energy_without_thermal_terms_by_ωB97M-V_kJ_per_mol": -127.6, "centre": "W6", "centre's_charge": 2.11, "centre's_neighbours": [{"atoms": "W6–O5", "group": "O(W), which leaves", "length_ang": 1.857, "bond_order": 0.95, "charge": -0.78, "hydrogen_bonds_accepted": 0}, {"atoms": "W6–O7", "group": "O", "length_ang": 1.743, "bond_order": 1.58, "charge": -0.73, "hydrogen_bonds_accepted": 1, "angle_from_the_leaving_atom": 99}, {"atoms": "W6–O8", "group": "O", "length_ang": 1.727, "bond_order": 1.7, "charge": -0.69, "hydrogen_bonds_accepted": 0, "angle_from_the_leaving_atom": 103}, {"atoms": "W6–O9", "group": "OH₂", "length_ang": 2.216, "bond_order": 0.3, "charge": -0.7, "hydrogen_bonds_accepted": 0, "angle_from_the_leaving_atom": 163}, {"atoms": "W6–O13", "group": "O(P)", "length_ang": 1.997, "bond_order": 0.55, "charge": -0.95, "hydrogen_bonds_accepted": 0, "angle_from_the_leaving_atom": 91}]}, {"point": "saddle 2", "what": "Between the two ends of its descents, W6–O5 breaks.", "unstable_mode_per_cm": "72i", "that_mode_mostly_changes": ["O5–W6"], "free_energy_at_25_C_kJ_per_mol": {"ωB97M-V": 1.6, "PBE0-D3(BJ)": 1.0, "r²SCAN-D4": -5.8, "LC-ωPBE-D3(BJ)": -1.4, "ωB97M-V in C-PCM": -11.8}, "energy_without_thermal_terms_by_ωB97M-V_kJ_per_mol": -82.1, "centre": "W6", "centre's_charge": 2.1, "centre's_neighbours": [{"atoms": "W6–O5", "group": "O(W), which leaves", "length_ang": 3.029, "bond_order": 0.05, "charge": -0.76, "hydrogen_bonds_accepted": 1}, {"atoms": "W6–O7", "group": "O", "length_ang": 1.745, "bond_order": 1.6, "charge": -0.69, "hydrogen_bonds_accepted": 1, "angle_from_the_leaving_atom": 83}, {"atoms": "W6–O8", "group": "O", "length_ang": 1.717, "bond_order": 1.76, "charge": -0.65, "hydrogen_bonds_accepted": 0, "angle_from_the_leaving_atom": 173}, {"atoms": "W6–O9", "group": "OH", "length_ang": 1.902, "bond_order": 0.85, "charge": -0.8, "hydrogen_bonds_accepted": 0, "angle_from_the_leaving_atom": 74}, {"atoms": "W6–O14", "group": "O(P)", "length_ang": 1.962, "bond_order": 0.62, "charge": -0.92, "hydrogen_bonds_accepted": 0, "angle_from_the_leaving_atom": 75}, {"atoms": "W6–O16", "group": "OH₂", "length_ang": 2.252, "bond_order": 0.27, "charge": -0.73, "hydrogen_bonds_accepted": 0, "angle_from_the_leaving_atom": 78}]}, {"point": "the products' complex", "molecules": "WH₇PO₉ + WH₂O₄", "free_energy_at_25_C_kJ_per_mol": {"ωB97M-V": -13.3, "PBE0-D3(BJ)": -12.5, "r²SCAN-D4": -20.4, "LC-ωPBE-D3(BJ)": -18.9, "ωB97M-V in C-PCM": -26.6}, "energy_without_thermal_terms_by_ωB97M-V_kJ_per_mol": -99.2, "centre": "W6", "centre's_charge": 2.08, "centre's_neighbours": [{"atoms": "W6–O5", "group": "O(W), which leaves", "length_ang": 4.295, "bond_order": 0, "charge": -0.76, "hydrogen_bonds_accepted": 2}, {"atoms": "W6–O7", "group": "O", "length_ang": 1.747, "bond_order": 1.56, "charge": -0.69, "hydrogen_bonds_accepted": 1}, {"atoms": "W6–O8", "group": "O", "length_ang": 1.726, "bond_order": 1.74, "charge": -0.66, "hydrogen_bonds_accepted": 0}, {"atoms": "W6–O9", "group": "OH", "length_ang": 1.914, "bond_order": 0.83, "charge": -0.8, "hydrogen_bonds_accepted": 0}, {"atoms": "W6–O14", "group": "O(P)", "length_ang": 1.983, "bond_order": 0.57, "charge": -0.93, "hydrogen_bonds_accepted": 0}, {"atoms": "W6–O15", "group": "OH₂", "length_ang": 2.297, "bond_order": 0.23, "charge": -0.73, "hydrogen_bonds_accepted": 0}, {"atoms": "W6–O16", "group": "OH₂", "length_ang": 2.301, "bond_order": 0.23, "charge": -0.72, "hydrogen_bonds_accepted": 0}]}], "barrier": {"at_25_C_kJ_per_mol": {"ωB97M-V": 36.5, "PBE0-D3(BJ)": 25.0, "r²SCAN-D4": 32.5, "LC-ωPBE-D3(BJ)": 36.4, "ωB97M-V in C-PCM": 64.3}, "range_over_the_methods_kJ_per_mol": 39.3, "that_range_as_percent_of_ωB97M-V's_barrier": 108, "by_ωB97M-V_it_runs": "from intermediate 3, a side well that is reached more easily than that top, to saddle 2", "its_parts_by_ωB97M-V_kJ_per_mol": {"energy_in_a_vacuum": 42.0, "the_continuum": 0.2, "zero_point_energy": -6.0, "thermal_enthalpy": -2.5, "minus_T_times_entropy": 2.8}, "the_same_rise_by_the_structures'_B3LYP-D4_kJ_per_mol": 11.2}, "rates": [{"celsius": 25, "barrier_by_ωB97M-V_kJ_per_mol": 36.5, "log10_of_the_rate_per_second_with_1_mol_per_L_of_etchant": {"ωB97M-V": 6.4, "PBE0-D3(BJ)": 8.4, "r²SCAN-D4": 7.1, "LC-ωPBE-D3(BJ)": 6.4, "ωB97M-V in C-PCM": 1.5}}, {"celsius": 80, "barrier_by_ωB97M-V_kJ_per_mol": 37.3, "log10_of_the_rate_per_second_with_1_mol_per_L_of_etchant": {"ωB97M-V": 7.3, "PBE0-D3(BJ)": 9.1, "r²SCAN-D4": 7.9, "LC-ωPBE-D3(BJ)": 7.4, "ωB97M-V in C-PCM": 3.2}}, {"celsius": 160, "barrier_by_ωB97M-V_kJ_per_mol": 38.7, "log10_of_the_rate_per_second_with_1_mol_per_L_of_etchant": {"ωB97M-V": 8.3, "PBE0-D3(BJ)": 8.9, "r²SCAN-D4": 8.8, "LC-ωPBE-D3(BJ)": 8.3, "ωB97M-V in C-PCM": 4.9}}], "another_path": {"mechanism": "binding first: the metal takes a new group, beside its waters or in place of one, and the bond breaks afterwards", "points": ["the reactants' complex", "saddle 1", "intermediate 1", {"point": "saddle 3", "what": "Between the two ends of its descents, H23 moves from O16 to O5 and H25 moves from O9 to O16.", "unstable_mode_per_cm": "688i", "that_mode_mostly_changes": ["O5–H23", "O16–H23"], "free_energy_at_25_C_kJ_per_mol": {"ωB97M-V": 4.5, "PBE0-D3(BJ)": 3.7, "r²SCAN-D4": -7.5, "LC-ωPBE-D3(BJ)": -1.2, "ωB97M-V in C-PCM": -6.3}, "energy_without_thermal_terms_by_ωB97M-V_kJ_per_mol": -77.0, "centre": "W6", "centre's_charge": 2.05, "centre's_neighbours": [{"atoms": "W6–O5", "group": "O(W), which leaves", "length_ang": 2.325, "bond_order": 0.23, "charge": -0.83, "hydrogen_bonds_accepted": 1}, {"atoms": "W6–O7", "group": "O", "length_ang": 1.728, "bond_order": 1.71, "charge": -0.68, "hydrogen_bonds_accepted": 0, "angle_from_the_leaving_atom": 167}, {"atoms": "W6–O8", "group": "O", "length_ang": 1.726, "bond_order": 1.73, "charge": -0.66, "hydrogen_bonds_accepted": 0, "angle_from_the_leaving_atom": 89}, {"atoms": "W6–O9", "group": "OH", "length_ang": 1.936, "bond_order": 0.77, "charge": -0.8, "hydrogen_bonds_accepted": 1, "angle_from_the_leaving_atom": 81}, {"atoms": "W6–O13", "group": "O(P)", "length_ang": 2.002, "bond_order": 0.54, "charge": -0.94, "hydrogen_bonds_accepted": 0, "angle_from_the_leaving_atom": 78}, {"atoms": "W6–O15", "group": "OH₂", "length_ang": 2.375, "bond_order": 0.2, "charge": -0.71, "hydrogen_bonds_accepted": 1, "angle_from_the_leaving_atom": 81}], "other_changing_bonds": [{"atoms": "O5–H23", "length_ang": 1.222, "bond_order": 0.4}, {"atoms": "O16–H23", "length_ang": 1.195, "bond_order": 0.42}]}, {"point": "intermediate 2", "what": "an intermediate with the bond whole, and a new group other than water on the metal", "molecules": "W₂H₉PO₁₃", "free_energy_at_25_C_kJ_per_mol": {"ωB97M-V": -16.1, "PBE0-D3(BJ)": -3.9, "r²SCAN-D4": -16.6, "LC-ωPBE-D3(BJ)": -21.3, "ωB97M-V in C-PCM": -36.5}, "energy_without_thermal_terms_by_ωB97M-V_kJ_per_mol": -104.7, "centre": "W6", "centre's_charge": 2.11, "centre's_neighbours": [{"atoms": "W6–O5", "group": "OH(W), which leaves", "length_ang": 2.173, "bond_order": 0.34, "charge": -0.82, "hydrogen_bonds_accepted": 0}, {"atoms": "W6–O7", "group": "O", "length_ang": 1.72, "bond_order": 1.74, "charge": -0.67, "hydrogen_bonds_accepted": 0, "angle_from_the_leaving_atom": 103}, {"atoms": "W6–O8", "group": "O", "length_ang": 1.728, "bond_order": 1.73, "charge": -0.68, "hydrogen_bonds_accepted": 0, "angle_from_the_leaving_atom": 151}, {"atoms": "W6–O14", "group": "O(P)", "length_ang": 1.983, "bond_order": 0.59, "charge": -0.93, "hydrogen_bonds_accepted": 0, "angle_from_the_leaving_atom": 79}, {"atoms": "W6–O16", "group": "OH", "length_ang": 1.952, "bond_order": 0.72, "charge": -0.8, "hydrogen_bonds_accepted": 1, "angle_from_the_leaving_atom": 77}]}, {"point": "held point 1", "what": "No lower saddle was found for this part, in which W6–O5 breaks. In its place this is the structure relaxed with O5–W6 held apart, from which DFT falls to the bonded side when it's let go.", "force_left_on_that_bond_eV_per_ang": 0.06, "free_energy_at_25_C_kJ_per_mol": {"ωB97M-V": 10.5, "PBE0-D3(BJ)": 6.3, "r²SCAN-D4": 3.8, "LC-ωPBE-D3(BJ)": 4.4, "ωB97M-V in C-PCM": 3.4}, "energy_without_thermal_terms_by_ωB97M-V_kJ_per_mol": -66.3, "centre": "W6", "centre's_charge": 2.11, "centre's_neighbours": [{"atoms": "W6–O5", "group": "OH(W), which leaves", "length_ang": 3.658, "bond_order": 0, "charge": -0.79, "hydrogen_bonds_accepted": 0}, {"atoms": "W6–O7", "group": "O", "length_ang": 1.727, "bond_order": 1.68, "charge": -0.68, "hydrogen_bonds_accepted": 1, "angle_from_the_leaving_atom": 177}, {"atoms": "W6–O8", "group": "O", "length_ang": 1.727, "bond_order": 1.72, "charge": -0.67, "hydrogen_bonds_accepted": 0, "angle_from_the_leaving_atom": 74}, {"atoms": "W6–O9", "group": "OH", "length_ang": 1.904, "bond_order": 0.86, "charge": -0.79, "hydrogen_bonds_accepted": 0, "angle_from_the_leaving_atom": 73}, {"atoms": "W6–O13", "group": "O(P)", "length_ang": 1.97, "bond_order": 0.6, "charge": -0.93, "hydrogen_bonds_accepted": 0, "angle_from_the_leaving_atom": 71}, {"atoms": "W6–O15", "group": "OH₂", "length_ang": 2.269, "bond_order": 0.27, "charge": -0.74, "hydrogen_bonds_accepted": 0, "angle_from_the_leaving_atom": 86}]}, "the products' complex"], "barrier_at_25_C_kJ_per_mol": {"ωB97M-V": 45.4, "PBE0-D3(BJ)": 30.3, "r²SCAN-D4": 42.2, "LC-ωPBE-D3(BJ)": 42.2, "ωB97M-V in C-PCM": 79.5}}, "other_minima": [{"point": "intermediate 3", "what": "an intermediate with the bond whole, and a new group other than water on the metal", "molecules": "W₂H₉PO₁₃", "free_energy_at_25_C_kJ_per_mol": {"ωB97M-V": -34.9, "PBE0-D3(BJ)": -20.4, "r²SCAN-D4": -38.4, "LC-ωPBE-D3(BJ)": -37.8, "ωB97M-V in C-PCM": -76.1}, "energy_without_thermal_terms_by_ωB97M-V_kJ_per_mol": -124.3, "centre": "W6", "centre's_charge": 2.04, "centre's_neighbours": [{"atoms": "W6–O5", "group": "O(W), which leaves", "length_ang": 1.864, "bond_order": 0.92, "charge": -0.79, "hydrogen_bonds_accepted": 0}, {"atoms": "W6–O7", "group": "O", "length_ang": 1.738, "bond_order": 1.64, "charge": -0.72, "hydrogen_bonds_accepted": 0, "angle_from_the_leaving_atom": 103}, {"atoms": "W6–O8", "group": "O", "length_ang": 1.729, "bond_order": 1.7, "charge": -0.69, "hydrogen_bonds_accepted": 0, "angle_from_the_leaving_atom": 102}, {"atoms": "W6–O9", "group": "OH₂", "length_ang": 2.212, "bond_order": 0.3, "charge": -0.69, "hydrogen_bonds_accepted": 0, "angle_from_the_leaving_atom": 162}, {"atoms": "W6–O13", "group": "O(P)", "length_ang": 2.136, "bond_order": 0.4, "charge": -0.99, "hydrogen_bonds_accepted": 0, "angle_from_the_leaving_atom": 90}, {"atoms": "W6–O14", "group": "O(P)", "length_ang": 2.418, "bond_order": 0.18, "charge": -1.02, "hydrogen_bonds_accepted": 1, "angle_from_the_leaving_atom": 86}]}], "net_reaction": {"about": "That bond's reaction with the neutral reagent, between separate molecules in the continuum with no explicit water, each at 1 mol/L but for water, which is pure. Against eight measured equilibria, ωB97M-V's net reactions are 28 kJ/mol (109%) too favourable for the four in which HF replaces a borate's OH, and 6 (47%) off on average for the rest.", "smiles": "O=P(O)(O)O + [O]=[W](=[O])([OH])[O][W](=[O])(=[O])[OH] >> O=P(O)(O)[O][W](=[O])(=[O])[OH] + [O]=[W](=[O])([OH])[OH]", "free_energy_at_25_C_kJ_per_mol": {"ωB97M-V": 14.0, "PBE0-D3(BJ)": 14.7, "r²SCAN-D4": 15.7, "LC-ωPBE-D3(BJ)": 13.2, "CCSD(T)": 20.1, "ωB97M-V in C-PCM": 14.7}, "energy_without_thermal_terms_by_ωB97M-V_kJ_per_mol": 14.9}, "other_saddles_or_held_points": {"about": "These are the structures' own B3LYP-D4 energies, with no thermal terms, above the reactants' complex. None is on the paths above.", "list": [{"between": ["intermediate 3", "intermediate 1"], "is_a_saddle": true, "energy_kJ_per_mol": 2.3, "changing_bonds_ang": ["W–O 2.65"]}]}, "starts_in_the_search": 9781, "series": ["MO₂(OH)–OMO₂OH, in which what changes is the element M", "WO₂(OH)–OWO₂OH with each etchant"], "structures_ang": {"the separate cluster": ["O -0.228 2.588 -0.839", "W -0.956 1.049 -1.123", "O -0.570 0.574 -2.736", "O -2.811 1.260 -0.918", "O -0.239 -0.227 0.076", "W 1.154 -0.671 1.278", "O 2.332 -1.953 0.576", "O 2.083 0.738 1.639", "O 0.449 -1.233 2.748", "H -3.438 0.774 -1.482", "H 2.223 -2.899 0.780"], "the reactants' complex": ["O 1.859 -1.679 2.789", "W 0.671 -1.400 1.569", "O -0.683 -1.410 -0.310", "O -0.100 0.090 2.064", "O 1.879 -0.631 0.201", "W 2.179 0.689 -1.051", "O 3.794 0.565 -1.665", "O 1.970 2.255 -0.293", "O 0.980 0.559 -2.477", "O -1.881 1.694 1.127", "P -1.616 2.151 -0.339", "O -0.491 3.244 -0.362", "O -2.942 2.947 -0.632", "O -1.343 1.020 -1.279", "O 1.406 -3.235 0.393", "O -0.588 -2.713 2.173", "H -3.015 3.325 -1.527", "H 0.042 0.786 -2.199", "H -1.192 1.052 1.511", "H 0.450 2.894 -0.323", "H -0.970 -0.522 -0.650", "H 1.818 -3.045 -0.467", "H 0.742 -3.926 0.230", "H -1.502 -2.726 1.847", "H -1.465 -1.982 -0.331"], "saddle 1": ["O 1.859 -1.635 2.752", "W 0.572 -1.402 1.622", "O -0.856 -1.435 -0.198", "O -0.321 -0.047 2.277", "O 1.572 -0.403 0.250", "W 2.048 0.696 -1.145", "O 3.716 0.414 -1.493", "O 1.898 2.373 -0.658", "O 1.144 0.351 -2.763", "O -1.936 1.645 1.180", "P -1.488 2.132 -0.232", "O -0.481 3.329 -0.092", "O -2.835 2.778 -0.732", "O -0.927 1.051 -1.096", "O 1.451 -3.080 0.298", "O -0.514 -2.880 2.174", "H -2.777 3.268 -1.571", "H 0.200 0.613 -2.716", "H -1.317 0.975 1.626", "H 0.470 3.059 -0.286", "H -0.948 -0.521 -0.590", "H 1.848 -2.788 -0.540", "H 0.826 -3.789 0.069", "H -1.448 -2.946 1.919", "H -1.758 -1.760 -0.054"], "intermediate 1": ["O -1.368 -0.124 3.552", "W -0.419 0.818 2.169", "O -0.490 2.374 2.920", "O 1.229 0.282 2.430", "O -0.153 1.402 0.313", "W -0.399 0.982 -1.479", "O -2.042 0.405 -1.402", "O -0.395 2.534 -2.236", "O -0.354 -0.071 -3.429", "O 2.895 -0.219 0.468", "P 2.158 -1.016 -0.668", "O 3.320 -1.543 -1.596", "O 1.345 0.009 -1.509", "O 1.343 -2.156 -0.177", "O -0.796 -1.246 1.153", "O -2.564 1.011 1.360", "H -3.229 0.474 1.822", "H -1.064 0.157 -4.055", "H 2.309 -0.005 1.260", "H 3.917 -0.868 -1.967", "H -2.671 0.821 0.403", "H 0.483 -0.044 -3.926", "H -0.015 -1.635 0.671", "H -1.532 -1.269 0.519", "H -1.508 -1.074 3.405"], "saddle 2": ["O -1.556 -0.748 -3.141", "W -2.189 0.768 -2.268", "O -3.884 0.923 -2.584", "O -1.328 2.319 -2.861", "O -1.908 0.598 -0.548", "W 0.837 1.579 0.273", "O 0.837 2.277 -1.326", "O 2.351 2.048 0.933", "O -0.406 2.758 1.099", "O 1.478 -2.722 0.189", "P 0.548 -1.712 -0.556", "O -0.832 -1.803 0.208", "O 0.451 -2.031 -2.005", "O 1.104 -0.281 -0.292", "O 1.720 -1.783 2.650", "O 0.204 0.405 2.087", "H -0.455 2.459 -2.392", "H -1.166 3.051 0.569", "H 1.636 -2.471 1.151", "H -1.400 -1.006 0.054", "H -0.768 -1.261 -2.765", "H 1.375 -2.354 3.356", "H 2.629 -1.566 2.915", "H -0.034 0.919 2.875", "H 0.757 -0.368 2.377"], "the products' complex": ["O -0.604 -1.404 -3.298", "W -1.746 -0.063 -2.710", "O -3.119 -0.010 -3.762", "O -0.931 1.607 -2.739", "O -2.262 -0.433 -1.070", "W 1.152 1.449 0.733", "O 0.800 2.104 -0.849", "O 2.855 1.658 0.921", "O 0.640 2.899 1.873", "O 1.637 -2.845 0.871", "P 0.788 -1.916 -0.081", "O -0.693 -2.115 0.422", "O 1.012 -2.346 -1.488", "O 1.193 -0.454 0.176", "O -1.099 1.045 0.953", "O 0.947 0.334 2.735", "H -0.265 1.838 -2.015", "H -0.303 3.130 1.901", "H 1.618 -2.624 1.819", "H -1.358 -1.584 -0.088", "H 0.057 -1.802 -2.635", "H -1.352 0.568 1.760", "H -1.545 0.578 0.208", "H 1.122 0.871 3.526", "H 1.458 -0.486 2.837"], "saddle 3": ["O 1.659 -0.025 -2.019", "W 2.239 -0.606 -0.475", "O 3.927 -0.244 -0.333", "O 2.005 -2.455 -0.360", "O 1.276 0.328 0.816", "W -1.013 0.679 1.025", "O -2.709 0.898 0.777", "O -0.864 0.397 2.721", "O -0.423 2.523 1.018", "O -2.051 -1.445 -1.836", "P -1.457 -2.257 -0.619", "O -2.689 -3.026 0.005", "O -0.935 -1.221 0.402", "O -0.427 -3.260 -0.996", "O -0.817 0.914 -1.330", "O 2.094 2.279 1.957", "H 1.108 -2.836 -0.627", "H -0.645 3.085 0.258", "H -1.713 -0.512 -1.872", "H -3.444 -2.468 0.263", "H -1.116 1.765 -1.691", "H 0.076 0.728 -1.716", "H 1.805 1.258 1.406", "H 2.835 2.705 1.490", "H 1.280 2.794 1.734"], "intermediate 2": ["O 0.382 0.534 -3.447", "W -0.138 0.912 -1.847", "O -1.721 0.184 -1.716", "O -0.543 2.755 -2.149", "O 0.872 -0.681 -1.001", "W 1.360 -1.279 1.030", "O 2.249 -2.734 0.800", "O 1.319 -1.022 2.739", "O -0.406 1.501 0.333", "O -2.612 -2.416 2.230", "P -1.971 -1.391 1.219", "O -2.804 -1.570 -0.101", "O -2.014 -0.020 1.793", "O -0.527 -1.870 0.896", "O 1.869 1.759 -1.270", "O 2.636 0.157 0.688", "H -0.967 3.251 -1.429", "H 0.353 1.780 0.870", "H -2.621 -3.350 1.951", "H -2.491 -0.936 -0.817", "H 2.281 1.261 -0.507", "H -1.028 0.991 0.929", "H 1.541 -1.034 -1.613", "H 1.886 2.704 -1.047", "H 3.094 0.515 1.465"], "held point 1": ["O 2.538 -0.923 -2.080", "W 3.178 0.364 -0.910", "O 4.884 0.459 -1.159", "O 2.884 -0.096 0.750", "O 2.360 2.032 -1.200", "W -0.703 1.509 0.731", "O -2.171 1.206 1.588", "O -1.082 2.719 -0.443", "O 0.424 2.621 1.790", "O 0.211 -2.020 -1.865", "P -0.759 -1.444 -0.899", "O -2.217 -1.587 -1.423", "O -0.489 0.046 -0.571", "O -0.686 -2.114 0.547", "O 0.493 -0.005 1.925", "O -3.981 -0.392 0.005", "H -0.750 -3.084 0.576", "H 0.788 2.256 2.614", "H 1.629 -1.371 -1.982", "H -2.944 -1.139 -0.848", "H 0.137 -0.908 1.799", "H 1.427 -0.051 1.579", "H 2.786 2.739 -1.715", "H -4.483 -0.997 0.575", "H -3.476 0.181 0.617"], "intermediate 3": ["O -1.069 -0.007 3.762", "W -0.349 0.822 2.181", "O -0.416 2.444 2.776", "O 1.349 0.385 2.279", "O -0.387 1.181 0.269", "W -0.331 0.794 -1.553", "O -1.839 -0.030 -1.810", "O -0.533 2.365 -2.247", "O 0.260 -0.087 -3.494", "O 2.761 -0.776 0.452", "P 2.021 -0.765 -0.913", "O 3.033 -1.586 -1.789", "O 1.800 0.662 -1.464", "O 0.609 -1.330 -0.880", "O -0.731 -1.340 1.432", "O -2.601 0.807 1.665", "H -2.876 1.382 0.931", "H -0.461 -0.198 -4.137", "H 2.246 -0.336 1.212", "H 2.778 -1.696 -2.724", "H -3.207 0.986 2.403", "H 1.001 0.334 -3.964", "H -0.253 -1.494 0.576", "H -1.665 -1.541 1.260", "H -1.141 -0.975 3.775"]}, "run_times": ["search by a learned potential (OrbMol-v2) plus a model of solvation (25 atoms): 831 s on 32 vCPUs (AMD EPYC).", "convergence of saddles, with the descents to their ends, by B3LYP-D4 in C-PCM water, in PySCF, 8 runs (25 atoms): 621 to 2,283 s each on 16 vCPUs (AMD EPYC, Intel Xeon).", "relaxation of the lowest candidates by B3LYP-D4 in C-PCM water, in PySCF, 14 runs (25 atoms): 143 to 989 s each on 16 vCPUs (AMD EPYC, Intel Xeon).", "search by a learned potential (OrbMol-v2) plus a model of solvation, 6 runs (11 to 25 atoms): 97 to 1,898 s each on 16 vCPUs (AMD EPYC).", "vibrations by B3LYP-D4 in C-PCM water, in PySCF, 11 runs (25 atoms): 734 to 1,409 s each on 32 vCPUs (AMD EPYC, Intel Xeon).", "def2-TZVPD single points in PySCF, in four functionals in SMD water, and in ωB97M-V also in C-PCM and a vacuum, 19 runs (25 atoms): 841 to 1,595 s each on 8 vCPUs (AMD EPYC, Intel Xeon).", "relaxation of the lowest candidates by B3LYP-D4 in C-PCM water, in PySCF, 2 runs (11 to 12 atoms): 328 to 675 s each on 8 vCPUs (AMD EPYC, Intel Xeon).", "vibrations by B3LYP-D4 in C-PCM water, in PySCF, 4 runs (11 to 14 atoms): 88 to 181 s each on 16 vCPUs (AMD EPYC).", "relaxation of the lowest candidates by B3LYP-D4 in C-PCM water, in PySCF, 4 runs (7 to 14 atoms): 66 to 160 s each on 4 vCPUs (AMD EPYC).", "def2-TZVPD single points in PySCF, in four functionals in SMD water, and in ωB97M-V also in C-PCM and a vacuum, 6 runs (7 to 14 atoms): 119 to 511 s each on 4 vCPUs (AMD EPYC, Intel Xeon).", "search by a learned potential (OrbMol-v2) plus a model of solvation, 2 runs (7 to 8 atoms): 144 to 161 s each on 4 vCPUs (AMD EPYC).", "vibrations by B3LYP-D4 in C-PCM water, in PySCF, 2 runs (7 to 8 atoms): 67 to 79 s each on 4 vCPUs (AMD EPYC)."]}